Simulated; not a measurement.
{"formula": "YPd2P2", "space_group": "I4/mmm", "property": "electric field gradients and quadrupole couplings", "method": {"name": "r²SCAN", "program": "dft", "known_error": "In our tests on 74 crystals, 83 quadrupole couplings of various elements lay typically 10% from the measured ones, and within 25% four times in five, though small ones can be far off."}, "notes": ["The gradients are for atoms at rest. Vzz is the tensor's principal value of largest size."], "caution": "Some of these results are doubtful; see the notes after them.", "structure": {"cell": {"a": 4.082, "c": 9.871}, "sites": [["Y", "2a", 0, 0, 0], ["Pd", "4d", 0, 0.5, 0.25], ["P", "4e", 0, 0, 0.3891]], "relaxed_in": "r²SCAN", "starting_structure": "a calculated one from the Materials Project"}, "values": {"sites": {"Y": {"Vzz_1e21_V_per_m2": -1.93, "asymmetry": 0.0}, "Pd": {"Vzz_1e21_V_per_m2": null}, "P": {"Vzz_1e21_V_per_m2": 5.19, "asymmetry": 0.0, "Vzz_axis": "along c (towards a neighbouring P)"}}}, "ground_state": {"method": "r²SCAN", "program": "dft", "energy_above_hull_meV_per_atom": 46, "magnetic_order": "none"}, "notes_on_the_results": {"notes": ["In 10²¹ V/m², Vzz comes out as +0.77 (asymmetry 0.00) at Pd. That isn't given as a value, since it's what is left of large parts that cancel, on which our codes have disagreed.", "By Löwdin's projections, P's p orbital along the axis of Vzz holds 1.05 electrons, and the two across it 1.34 each on average. These counts move charge from anions to cations, so they compare only between sites with like neighbours, and to about 0.03 electron. In our tests such counts followed large changes of a gradient, but not always those of about 10%.", "At Y, a coarser mesh of k-points may change the gradient by up to a quarter, or by 0.04 × 10²¹ V/m² where it is small."]}, "run_times": {"this_property": ["r²SCAN single point with electric field gradients, 2 runs (5 atoms): 10 s (2,304 k-points) and 20 s (4,800 k-points) on 4 vCPUs (AMD EPYC).", "r²SCAN single point (5 atoms, 1,125 k-points): 10 s on 4 vCPUs (AMD EPYC).", "Together these used 2.7 vCPU-minutes."]}}